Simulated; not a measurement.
{"reaction": "[Fe(H₂O)₆]³⁺ + C₇H₄O₃²⁻ ⇌ [Fe(C₇H₄O₃)(H₂O)₄]⁺ + 2 H₂O", "what": "Binding of C₇H₄O₃²⁻, to give Fe(III) with 1 × salicylate, at a net charge of +1", "ligand": {"name": "salicylate", "as_a_neutral_molecule": "C₇H₆O₃", "SMILES_without_its_movable_protons,_and_with_its_donors_numbered": "[O-:1]c1ccccc1C([O-:2])=[O:3]"}, "about": "An equilibrium in water at 25 °C and infinite dilution, of the sort that decides what wet etches, cleans and polishes dissolve and keep in solution. A complex here has one central atom, and is given in its lowest form found, with whatever number of bound waters that has. Ions and ligands are crossed to fill series, so many of these species would really precipitate, polymerise or react further, or form too slowly to be seen, and none of that is considered.", "series": ["Binding of C₇H₄O₃²⁻, to give M(III) with 1 × salicylate, at a net charge of +1", "Binding of L, with a charge of −2, to give Fe(III) with 1 × L, at a net charge of +1", "Binding of C₇H₄O₃²⁻, to give Fe(III) with n × salicylate, at a net charge of +3 − 2n"], "method": {"solvent": "There are two models of the water, both inside a continuum. The fuller one gives each solute 12 explicit outer waters, beyond any that are bound to its centre. The other has no outer waters. The continuum has no hydrogen bonds, and hydrates small or highly charged ions too weakly, so without outer waters a reaction that neutralises charge is often too favourable by many powers of ten.", "structures": "The learned potential OrbMol-v2, with a cheap continuum and corrections from DFT, searched the number of bound waters, the donors, the protons' places, the shape and the conformation. The lowest forms were then relaxed in B3LYP-D4 by PySCF, in C-PCM water with SMD's radii, with def2-SVP on H to F, def2-TZVP on heavier atoms (less the main groups' f functions), and diffuse functions on N, chalcogens and halogens. They were ranked by their free energy in ωB97M-V, the main method, less 8 kJ/mol for each bound water, which is our estimate of its gain from outer waters. The lowest was given outer waters, as were any close second and any likely form with one or two more bound waters, which may last only among outer ones. The lowest of those was then taken, by that method and the potential's vibrations, or by DFT's own where those were in doubt. It's used in every method. The model with no outer waters uses the form from which that cluster was begun, which needn't be its own lowest. Except under its clusters, a species is described below as it is with no outer waters.", "outer_waters": "The learned potential searched about 250 arrangements of the outer waters on that form, and B3LYP-D4 relaxed the whole of the likeliest cluster in which the solute keeps its protons and ligands. Its vibrations are from one-sided differences of DFT's forces, less the potential's estimate of their anharmonic error. A solute X has the chemical potential of X(H₂O)₁₂, less that of (H₂O)₁₂ at a twelfth of the liquid's concentration. One minimum so stands for the liquid's many arrangements. Bound waters may come off as it relaxes, which leaves more than 12 outer ones, and those further ones are subtracted at water's own chemical potential. The solute's conformation isn't searched again among the waters, so it may keep an inner hydrogen bond that they would really open. A free ligand, or an ion with only water's ligands, usually has the mean of two or three independent searches. Any CCSD(T) value with outer waters is ωB97M-V's, plus what CCSD(T) changes in the reaction without them, in which each proton is for this counted as H₃O⁺ less H₂O. There is none if a species has another form among the waters.", "free_energies": "All methods share the terms for nuclear motion: a rigid rotor with B3LYP-D4's unscaled harmonic vibrations, from differences of its forces, with Grimme's free-rotor entropy for modes under about 100 cm⁻¹. Small imaginary wavenumbers, which waters' nearly free turns often give, count as real. The terms include the spin's multiplicity and the symmetry number, which for a complex and its clusters is that of its donors on the nearest ideal polyhedron, halved if it's chiral and its ligand isn't. A linear complex has the whole molecule's, if that is larger. Other forms, conformers and orbital degeneracy aren't counted. Solutes are at 1 mol/L, and water is the pure liquid.", "stand_ins": "So it searched again, with a closed-shell element standing in for the centre, for the forms of [Fe(C₇H₄O₃)(H₂O)₄]⁺. DFT relaxed both results with the real element, and the second was taken if it was clearly lower or a new form.", "energies": "Final energies are single points by PySCF, in the def2-TZVPD basis with density fitting, in SMD's continuum of water at 25 °C, with SMD18's radii for Br and I and at least 2 Å for each metal. Elements past Kr have def2's scalar-relativistic core potentials, and there is no other relativity, no spin–orbit coupling and no counterpoise correction. The second continuum is C-PCM, with 1.2 times the van der Waals radii (1.32 Å for H, and at least 2.4 Å for metals) and no surface tensions. The values in a vacuum are on the same structures. There most ions with two or more negative charges don't bind their last electrons, which only the basis holds in. Open shells are unrestricted. Several fillings of the centre's open shell were tried where its levels lie close.", "water": "With outer waters, a water molecule's chemical potential is the step from (H₂O)₁₂ to (H₂O)₁₃, by the means of about 16 searches of each. Without them, it's that of one molecule in the continuum, at 55.34 mol/L.", "properties": "Charges, spins and Wiberg's bond orders are of ωB97M-V's orbitals in SMD, in intrinsic atomic orbitals that are built on the free atoms' Hartree–Fock orbitals. The frontier levels are that calculation's too, where the lowest empty one is often a diffuse state, and the dipole is about the centre of mass.", "tests": "Of 464 species that were searched again with twice the starts, 13 came out over 14 kJ/mol lower with outer waters, which is 2.5 powers of ten in a constant, and 13 as much higher. The largest fall was 25 kJ/mol. Of 925 searches of outer waters on ions that had several, 1 ended over 25 kJ/mol above their middle one, or the lower of two. Such a stray is left out, but wouldn't be noticed in a complex with a ligand, which nearly always has only one. In 189 reactions with no outer waters, ωB97M-V/def2-QZVPPD was 2.9 kJ/mol from the main method on average (4.2% of their free energies' mean size). In 189 reactions with no outer waters, ωB97M-V by Psi4 was 0.9 kJ/mol from the main method on average (1.3% of their free energies' mean size).", "runs": "The runs below include those on rival forms, whose warnings needn't apply to the forms that are used."}, "results": [{"model": "with 12 outer waters", "equation": "[Fe(H₂O)₆]³⁺ + C₇H₄O₃²⁻ ⇌ [Fe(C₇H₄O₃)(H₂O)₄]⁺ + 2 H₂O", "known_error": "Against 553 binding constants that were measured, or follow from measured constants, ωB97M-V's values with 12 outer waters were 2.5 powers of ten off on average (50% of their mean size), with a mean error of +1.8. The other methods' average misses were: PBE0-D3(BJ) 3.3, r²SCAN-D4 2.9, CCSD(T) 2.5 (on 131). Between like-charged cases that differ only in the ion or the ligand, the 2741 changes were off by 67% of their measured mean size, and 92% of the 1754 of a power of ten or more had the right sign. Within one oxidation state, the 2708 changes were off by 67% of their measured mean size, and 92% of the 1736 of a power of ten or more had the right sign. The check of ωB97M-V, whose marks were 2 powers of ten, 50% and 85%, was missed. For the 172 with a ligand that we class, like this one, as binding by two donors, the mean error was +2.3, with a standard deviation of 1.8. For the 22 with this case's charges, the mean error was +1.6, with a standard deviation of 1.7. For the 19 with this ion, the mean error was +2.4, with a standard deviation of 4.2. For the 8 with this ligand, the mean error was +1.3, with a standard deviation of 1.3.", "scatter": "Independent searches of one solute's outer waters scatter by about 6 kJ/mol, which here is a standard deviation of about 1.3 in the value.", "log₁₀ K of binding": {"ωB97M-V": 18.0, "PBE0-D3(BJ)": 19.0, "r²SCAN-D4": 19.1}, "agreement": "The 3 methods agree in sign, and span 1.1, or 6% of ωB97M-V's value. They share the structures and the model of the water, whose errors aren't in that spread."}, {"model": "with no outer waters", "equation": "[Fe(H₂O)₆]³⁺ + C₇H₄O₃²⁻ ⇌ [Fe(C₇H₄O₃)(H₂O)₄]⁺ + 2 H₂O", "known_error": "Against 553 binding constants that were measured, or follow from measured constants, ωB97M-V's values with no outer waters were 9.3 powers of ten off on average (185% of their mean size), with a mean error of +9.3. The other methods' average misses were: PBE0-D3(BJ) 10.0, r²SCAN-D4 10.1, LC-ωPBE-D3(BJ) 10.4, CCSD(T) 9.1 (on 188). Between like-charged cases that differ only in the ion or the ligand, the 2741 changes were off by 121% of their measured mean size, and 93% of the 1754 of a power of ten or more had the right sign. Within one oxidation state, the 2708 changes were off by 120% of their measured mean size, and 93% of the 1736 of a power of ten or more had the right sign. The check of ωB97M-V, whose marks were 2 powers of ten, 50% and 85%, was missed. For the 172 with a ligand that we class, like this one, as binding by two donors, the mean error was +9.8, with a standard deviation of 4.6. For the 22 with this case's charges, the mean error was +14.4, with a standard deviation of 6.3. For the 19 with this ion, the mean error was +18.2, with a standard deviation of 9.7. For the 8 with this ligand, the mean error was +15.1, with a standard deviation of 3.9.", "log₁₀ K of binding": {"ωB97M-V": 38.7, "PBE0-D3(BJ)": 40.5, "r²SCAN-D4": 42.4, "LC-ωPBE-D3(BJ)": 39.7}, "agreement": "The 4 methods agree in sign, and span 3.7, or 10% of ωB97M-V's value. They share the structures and the model of the water, whose errors aren't in that spread.", "in_another_continuum": {"ωB97M-V in C-PCM": 53.6}}], "species": [{"species": "[Fe(H₂O)₆]³⁺", "spin": "sextet", "spins_tried": ["sextet"], "ωB97M-V_⟨S²⟩": 8.754, "coordination_number": 6, "shape": "octahedral", "bonds_to_the_centre": [{"donor": "H₂O", "B3LYP-D4_lengths_Å": [2.031, 2.032, 2.033, 2.034, 2.035, 2.036], "ωB97M-V_bond_orders": [0.27, 0.26, 0.27, 0.27, 0.27, 0.27]}], "ωB97M-V_charges_e": {"Fe": 2.03, "H₂O, on average": 0.16}, "ωB97M-V_spin_on_the_centre": 4.42, "most_positive_proton": {"on": "O", "ωB97M-V_charge_e": 0.46, "B3LYP-D4_bond_length_Å": 0.974}, "ωB97M-V_levels_eV": {"highest filled": -12.939, "lowest empty": -2.692}, "ωB97M-V_dipole_D": 3.85, "symmetry_number": 24, "searched": {"relaxations by the learned potential": 264, "constitutions ranked by DFT": 7}, "its_clusters_with_outer_waters": [{"hydrogen_bonds_given_to_the_outer_waters": 12, "hydrogen_bonds_taken_from_them": 2, "ωB97M-V_charge_on_them_e": 1.03, "B3LYP-D4_bonds_to_the_centre_Å": {"H₂O": [2.023, 2.024, 2.038, 2.044, 2.055, 2.057]}}, {"hydrogen_bonds_given_to_the_outer_waters": 12, "hydrogen_bonds_taken_from_them": 1, "ωB97M-V_charge_on_them_e": 1.04, "B3LYP-D4_bonds_to_the_centre_Å": {"H₂O": [2.01, 2.022, 2.025, 2.03, 2.066, 2.083]}}, {"hydrogen_bonds_given_to_the_outer_waters": 12, "hydrogen_bonds_taken_from_them": 1, "ωB97M-V_charge_on_them_e": 1.06, "B3LYP-D4_bonds_to_the_centre_Å": {"H₂O": [2.021, 2.022, 2.025, 2.046, 2.066, 2.074]}}]}, {"species": "C₇H₄O₃²⁻", "spin": "singlet", "ωB97M-V_most_negative_donor's_charge_e": -0.87, "ωB97M-V_levels_eV": {"highest filled": -7.191, "lowest empty": 1.165}, "ωB97M-V_dipole_D": 13.85, "symmetry_number": 1, "searched": {"relaxations by the learned potential": 176, "constitutions ranked by DFT": 1}, "its_clusters_with_outer_waters": [{"hydrogen_bonds_given_to_the_outer_waters": 0, "hydrogen_bonds_taken_from_them": 7, "ωB97M-V_charge_on_them_e": -0.63}, {"hydrogen_bonds_given_to_the_outer_waters": 0, "hydrogen_bonds_taken_from_them": 7, "ωB97M-V_charge_on_them_e": -0.59}, {"hydrogen_bonds_given_to_the_outer_waters": 0, "hydrogen_bonds_taken_from_them": 8, "ωB97M-V_charge_on_them_e": -0.63}]}, {"species": "[Fe(C₇H₄O₃)(H₂O)₄]⁺", "spin": "sextet", "spins_tried": ["sextet"], "ωB97M-V_⟨S²⟩": 8.759, "coordination_number": 6, "shape": "octahedral", "opposite_each_other": ["H₂O and H₂O", "H₂O and carboxyl O of C₇H₄O₃", "H₂O and phenolic O of C₇H₄O₃"], "bonds_to_the_centre": [{"donor": "phenolic O of C₇H₄O₃", "B3LYP-D4_lengths_Å": [1.871], "ωB97M-V_bond_orders": [0.56]}, {"donor": "carboxyl O of C₇H₄O₃", "B3LYP-D4_lengths_Å": [1.94], "ωB97M-V_bond_orders": [0.39]}, {"donor": "H₂O", "B3LYP-D4_lengths_Å": [2.123, 2.131, 2.138, 2.149], "ωB97M-V_bond_orders": [0.2, 0.18, 0.17, 0.19]}], "ωB97M-V_charges_e": {"Fe": 1.89, "C₇H₄O₃": -1.35, "H₂O, on average": 0.11}, "ωB97M-V_spin_on_the_centre": 4.29, "most_positive_proton": {"on": "O", "ωB97M-V_charge_e": 0.445, "B3LYP-D4_bond_length_Å": 0.972}, "ωB97M-V_levels_eV": {"highest filled": -8.539, "lowest empty": -1.652}, "ωB97M-V_dipole_D": 18.73, "symmetry_number": 1, "searched": {"relaxations by the learned potential": 660, "constitutions ranked by DFT": 96}, "B3LYP-D4_harmonic_wavenumbers_cm⁻¹": "23 42 49 70 87 96 100 112 123 132 141 144 173 176 212 242 259 273 281 300 333 335 346 388 403 416 427 439 449 452 540 576 581 592 611 646 672 682 712 788 819 848 893 908 1000 1031 1055 1111 1144 1158 1255 1279 1330 1360 1463 1489 1572 1575 1577 1593 1612 1613 1634 3187 3199 3206 3217 3736 3738 3740 3744 3812 3812 3816 3819", "B3LYP-D4_atoms_Å": "Fe 0.000 0.000 0.000; O 1.831 0.368 -0.109; C 2.888 -0.357 0.225; C 4.166 0.207 0.003; C 5.320 -0.497 0.321; C 5.230 -1.785 0.873; C 3.976 -2.349 1.098; C 2.789 -1.665 0.788; C 1.486 -2.350 1.071; O 0.374 -1.734 0.785; O 1.469 -3.483 1.572; H 4.214 1.209 -0.428; H 6.298 -0.044 0.141; H 6.134 -2.343 1.125; H 3.898 -3.348 1.528; O -0.407 1.819 -1.032; O -2.123 -0.230 0.119; O -0.245 1.035 1.837; O -0.240 -0.958 -1.909; H -1.275 1.897 -1.462; H 0.249 2.099 -1.692; H -2.532 -0.317 0.996; H -2.496 -0.945 -0.423; H 0.567 1.114 2.366; H -0.928 0.709 2.447; H -0.029 -0.404 -2.680; H 0.301 -1.760 -2.006", "its_clusters_with_outer_waters": [{"hydrogen_bonds_given_to_the_outer_waters": 8, "hydrogen_bonds_taken_from_them": 4, "ωB97M-V_charge_on_them_e": 0.44, "B3LYP-D4_bonds_to_the_centre_Å": {"phenolic O of C₇H₄O₃": [1.907], "carboxyl O of C₇H₄O₃": [1.966], "H₂O": [2.056, 2.066, 2.126, 2.131]}}], "the_first_cluster's_B3LYP-D4_atoms_Å": "Fe 0.000 0.000 0.000; O 1.846 0.479 -0.010; C 2.882 -0.201 0.469; C 4.074 0.510 0.735; C 5.193 -0.136 1.247; C 5.160 -1.516 1.501; C 3.997 -2.229 1.229; C 2.844 -1.604 0.718; C 1.645 -2.449 0.444; O 0.538 -1.889 0.088; O 1.713 -3.692 0.560; H 4.089 1.582 0.528; H 6.101 0.438 1.451; H 6.036 -2.026 1.906; H 3.959 -3.303 1.417; O -0.598 1.974 -0.122; O -2.047 -0.529 0.226; O -0.007 0.120 2.128; O -0.206 -0.136 -2.041; H -1.561 2.166 -0.205; H -0.130 2.703 0.368; H -2.368 -0.348 1.152; H -2.274 -1.475 0.010; H 0.654 0.765 2.486; H -0.900 0.360 2.486; H -0.126 0.706 -2.569; H -0.900 -0.738 -2.430; O -0.818 -4.410 1.161; H -0.905 -5.352 1.366; H 0.119 -4.275 0.854; O 0.319 2.174 -3.286; H 0.972 2.515 -2.623; H -0.416 2.806 -3.264; O -2.602 0.280 2.700; H -3.284 0.992 2.646; H -2.875 -0.393 3.369; O -3.296 1.884 -0.429; H -3.101 0.922 -0.439; H -3.710 2.087 -1.282; O 1.846 1.932 2.955; H 2.742 1.610 2.759; H 1.860 2.164 3.897; O 0.946 3.770 1.088; H 0.582 4.567 1.503; H 1.318 3.226 1.821; O 2.191 2.860 -1.381; H 1.823 3.451 -0.697; H 2.166 1.984 -0.931; O -2.864 -1.820 4.418; H -2.023 -2.167 4.020; H -3.546 -2.462 4.172; O -4.386 2.262 2.093; H -4.080 2.245 1.157; H -4.156 3.146 2.419; O -0.492 -2.536 3.258; H -0.217 -1.716 2.804; H -0.640 -3.193 2.543; O -2.542 -3.069 -0.443; H -1.939 -3.636 0.107; H -3.438 -3.410 -0.301; O -1.935 -1.966 -2.920; H -2.772 -1.639 -3.283; H -2.181 -2.434 -2.088"}], "run_times": ["a search by a learned potential (OrbMol-v2, with a cheap continuum), with single points by B3LYP-D4 in C-PCM water in PySCF, 3 runs (3 to 22 atoms): 18 to 202 s each on 8 vCPUs (AMD EPYC, Intel Xeon).", "relaxation of the likeliest forms by B3LYP-D4 in C-PCM water, in PySCF, 2 runs (14 to 22 atoms): 64 to 554 s each on 8 vCPUs (AMD EPYC).", "a search by a learned potential (OrbMol-v2, with a cheap continuum), with single points and forces by B3LYP-D4 in C-PCM water in PySCF (22 atoms): 166 s on 8 vCPUs (AMD EPYC).", "relaxation of the likeliest forms by B3LYP-D4 in C-PCM water, in PySCF (3 atoms): 17 s on 4 vCPUs (AMD EPYC).", "vibrations by B3LYP-D4 in C-PCM water, in PySCF, 2 runs (3 to 14 atoms): 5 to 431 s each on 4 vCPUs (AMD EPYC, Intel Xeon).", "def2-TZVPD single points in PySCF, in four functionals in SMD water, and in ωB97M-V also in C-PCM and a vacuum, 5 runs (3 to 22 atoms): 11 to 854 s each on 4 vCPUs (AMD EPYC, Intel Xeon).", "vibrations by B3LYP-D4 in C-PCM water, in PySCF (19 atoms): 302 s on 16 vCPUs (AMD EPYC).", "a search of outer waters by a learned potential (OrbMol-v2, with a cheap continuum), 8 runs (50 to 66 atoms): 556 to 1,713 s each on 32 vCPUs (AMD EPYC, Intel Xeon).", "relaxation with outer waters by B3LYP-D4 in C-PCM water, in PySCF, 6 runs (50 to 55 atoms): 696 to 1,444 s each on 16 vCPUs (AMD EPYC, Intel Xeon).", "vibrations with outer waters by B3LYP-D4 in C-PCM water, in PySCF, 20 runs (50 to 63 atoms): 1,263 to 4,079 s each on 32 vCPUs (AMD EPYC, Intel Xeon).", "def2-TZVPD single points in PySCF, in three functionals in SMD water, 6 runs (50 to 55 atoms): 992 to 1,897 s each on 16 vCPUs (AMD EPYC).", "a search by a learned potential (OrbMol-v2, with a cheap continuum), with single points and forces by B3LYP-D4 in C-PCM water in PySCF, 2 runs (30 atoms): 2,275 to 2,843 s each on 16 vCPUs (AMD EPYC).", "relaxation of the likeliest forms by B3LYP-D4 in C-PCM water, in PySCF, 4 runs (27 to 30 atoms): 295 to 3,883 s each on 16 vCPUs (AMD EPYC).", "a search by a learned potential (OrbMol-v2, with a cheap continuum and a closed-shell stand-in for the centre), with single points and forces by B3LYP-D4 in C-PCM water in PySCF (30 atoms): 1,915 s on 16 vCPUs (AMD EPYC).", "def2-TZVPD single points in PySCF, in four functionals in SMD water, and in ωB97M-V also in C-PCM and a vacuum, 9 runs (24 to 30 atoms): 1,062 to 2,196 s each on 8 vCPUs (AMD EPYC, Intel Xeon).", "vibrations by B3LYP-D4 in C-PCM water, in PySCF, 5 runs (27 to 30 atoms): 715 to 1,594 s each on 32 vCPUs (AMD EPYC, Intel Xeon).", "relaxation with outer waters by B3LYP-D4 in C-PCM water, in PySCF, 2 runs (63 to 66 atoms): 1,703 to 2,542 s each on 32 vCPUs (AMD EPYC).", "def2-TZVPD single points in PySCF, in three functionals in SMD water, 2 runs (63 to 66 atoms): 1,662 to 2,271 s each on 32 vCPUs (AMD EPYC)."]}